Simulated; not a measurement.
{"material": "amorphous Sc₀.₈Ho₀.₂O₁.₀₉N₀.₂₇ on monolayer WSe₂", "family": "amorphous insulators on monolayer channels", "design": {"channel": "WSe2", "host": "Sc", "guest": "Ho", "share": 0.2, "nitrogen": 0.2}, "what": "band alignment of amorphous Sc₀.₈Ho₀.₂O₁.₀₉N₀.₂₇ and monolayer WSe₂, as the mean of 16 stacks", "method": "A stack is periodic, with one perfect trigonal prismatic sheet of 12 formula units between the two faces of a film of the insulator. The film was melted and quenched alone by the learned potential PET-MAD, with every mass set to 25 u, and four hydrogens on each face, which extra anions balance (two H₂O in an oxide). Restraints kept it within 21 Å, the anions apart, and each hydrogen on an anion near its face. That potential, with D3's dispersion, laid the sheet on the film and set the stack's height. Then r²SCAN+rVV10 relaxed its atoms for up to about eight steps at Γ, and r²SCAN at one other k-point lined up the sheet and the film's middle by the potentials at their atoms. The insulator's edges are medians over 5 cells of the glass alone, which PET-MAD quenched and r²SCAN relaxed. They are from PBE0 with 1/ε∞ of exact exchange, in one snapshot of PET-MAD's zero-point and 300 K vibrations. The sheet is cut from the 2H crystal, as r²SCAN+rVV10 relaxes that. Its edges are the free sheet's in HSE06, each moved as spin–orbit coupling moves r²SCAN's. The code is our DFT code, but for the crystal, the spin–orbit shifts and the glass's ε∞, which are VASP's. VASP is version 6.6.1, in our patched build r9 for the channel, and our patched build r10 for the permittivity. Stacks and cells of the glass are tested by their structures, with limits of our own, and those that fail are left out of the means. A stack fails if its film flew apart in the melt, if its film is polarised, if it holds a molecule of N₂, or if it partly crystallised. A cell of the glass fails for either of the last two reasons, and also counts as partly crystallised if neighbouring cations' bond-order vectors q₆ overlap by over 0.5 on average. One with a bond between two anions is also run in r²SCAN on 2×2×2 k-points, and fails unless it has a gap of at least 0.5 eV there. Any that fail several tests are counted under only one. The method's own check against measurements was made without these tests. A film counts as polarised if its ions' formal charges, such as −2 for O, add up to a dipole of over 15 e Å, or if its potential varies by over 1 eV with depth. That potential is r²SCAN's at the atoms, less the bulk glass's, averaged over each of six layers 3 Å deep, and without the part that the two surfaces share in the median of this design's films. PET-MAD gives forces in two ways, as the gradient of its energy and by a quicker direct prediction, which needn't agree with it. The glass alone was quenched with the gradient. The stacks, and the glasses in the method's own check against measurements, were quenched with the direct forces. The optical permittivity is from r²SCAN in VASP.", "check_against_measurements": {"summary": "This method failed its check, against 20 barriers for holes by photoemission on MoS₂ and WS₂ of one or more layers. A change of insulator was 1.31 eV off (root mean square), where 0.5 was allowed and predicting no change gives 1.28. The values were 1.0 eV off, and the worst, one each of TiO₂ and ZnO, 2.5 eV. Three changes of channel on silica were 0.95 eV off, against 0.57. Six conduction edges by internal photoemission were from 0.4 eV too low to 1.4 eV too high. These figures are from before hydrogen was tethered to the anions in the melt. The channel's gap, which the barrier for electrons subtracts, is unchecked, as are the density, the permittivity and the bonds.", "properties": {}}, "known_limit": "Where our DFT code holds a lanthanide's 4f shell in the core, it uses pslibrary's PAW files with an added f projector. That projector was set by agreement with VASP, so a repeat in VASP isn't wholly independent.", "caveats": ["A stack has a gap if r²SCAN gives it over 0.3 eV at its one k-point. The others are averaged in, and the mean is unsound if they are the majority.", "The learned potential treated Ho as Y. DFT has Ho with its 4f shell in the core, so the edges leave out any 4f levels.", "By our own rule, a cell is partly crystallised if its cations' strongest Bragg peak is over half a perfect crystal's. Glassy ones have 0.15 to 0.4 of it, and some lie between.", "The hybrid's gaps of these glasses can miss those of real films by about 2 eV either way. Silica's is 9.9 eV against a measured 8.9 (Afanas'ev and Stesmans, 2000).", "The quick quench leaves defects in some films, such as molecules of water, or silicon with under four anions."], "caution": "Some of these results are doubtful; see the notes after them.", "percent_of_stacks_with_a_gap": 100.0, "channel_gap_ev": 1.763, "values": {"electron_barrier_ev": 2.316, "hole_barrier_ev": 0.317, "insulator_gap_ev": 4.395, "density_g_cm3": 4.913, "optical_permittivity": 4.816}, "standard_errors_of_sampling": {"electron_barrier_ev": 0.069, "hole_barrier_ev": 0.096, "insulator_gap_ev": 0.049, "density_g_cm3": 0.052, "optical_permittivity": 0.045}, "standard_deviation_between_stacks_ev": 0.248, "with_the_glass_edges_from": {"r2scan": {"electron_barrier_ev": 1.701, "hole_barrier_ev": -0.338}, "hse06": {"electron_barrier_ev": 2.147, "hole_barrier_ev": 0.13}, "dielectric_dependent_pbe0_at_rest": {"electron_barrier_ev": 2.346, "hole_barrier_ev": 0.345}}, "tests_of_the_structures": {"stacks": {"calculated": 16, "passed": 16}, "cells_of_the_glass": {"calculated": 6, "passed": 5, "partly_crystallised": 1}}, "estimate_for_four_sheets": {"how": "No such stack was calculated. Four free sheets' edges are placed by the potentials at their outermost sheet's atoms, in the monolayer's line-up. They are from a 6×6 k-mesh, which can widen the gap by about 0.1 eV.", "electron_barrier_ev": 2.432, "hole_barrier_ev": 0.374, "channel_gap_ev": 1.59}, "definitions": "The barrier for holes is the channel's valence edge less the insulator's, and that for electrons is the insulator's conduction edge less the channel's. By our own rule, the glass's valence edge passes over one filled level for every 20 anions, which in oxides usually puts it 0.2 to 0.7 eV under the highest, and with nitrogen can put it further. Its conduction edge passes over up to as many empty levels that are spread over fewer than ten atoms.", "notes_on_the_results": {"caveats": ["The barriers rest on the dipoles of the film's faces, which the potential and the assumed amount of hydrogen set, and the standard errors leave that out. The potential feels no long-range field, and nothing keeps a film unpolarised. So a stack's barriers are for the film's middle, between faces whose own can differ by up to 1 eV in the stacks that count. An insulator that is grown on a sheet may meet it quite differently, and its screening of the sheet's gap isn't included."]}, "run_times": ["r²SCAN and HSE06 on the channel in our DFT code, 2 runs (3 to 12 atoms): 24 to 45 s each on 16 vCPUs (AMD EPYC, Intel Xeon).", "melt and quench of the film with PET-MAD, 16 runs (139 atoms): 805 to 3,148 s each on 4 vCPUs (AMD EPYC, Intel Xeon).", "relaxation of the sheet on the film with PET-MAD and D3, 16 runs (175 atoms): 411 to 931 s each on 4 vCPUs (AMD EPYC).", "r²SCAN+rVV10 relaxation of the stack in our DFT code, 16 runs (175 atoms): 119 to 485 s each on 16 vCPUs (AMD EPYC, Intel Xeon).", "melt, quench and vibrations of the glass with PET-MAD, on its energy's gradient, 6 runs (106 atoms): 2,208 to 3,934 s each on 4 vCPUs (AMD EPYC, Intel Xeon).", "r²SCAN relaxation of the glass in our DFT code, 6 runs (106 atoms): 107 to 271 s each on 16 vCPUs (AMD EPYC).", "levels of the glass in our DFT code, once with HSE06 and twice with dielectric-dependent PBE0, 6 runs (106 atoms): 242 to 672 s each on 16 vCPUs (AMD EPYC, Intel Xeon)."]}